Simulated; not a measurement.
{"formula": "MgHfPdPt", "space_group": "F-43m", "property": "relaxed structure and formation energy", "method": {"name": "r²SCAN", "program": "dft", "known_error": "On alloys and other crystals with few anions or none in our tests, it missed measured formation enthalpies by 0.05 eV per atom and volumes by 1.5% on average. Its competing phases and elements may have used any of our builds. Put on one zero, their energies agreed within 0.13 meV per atom in nine of ten, but about one magnetic run in fifty ended in another state."}, "notes": ["A learned potential took the relaxation's first steps, and DFT finished it. No distortion of lower symmetry was looked for, except any that an order of spins or orbitals brings, so the crystal may be unstable against one.", "The values with spin–orbit coupling rest on a further run, with no atom moved. All the others leave it out.", "The hull is built from a list of measured and predicted phases of these elements, in the same method. Most of those were relaxed by a learned potential and then loosely by DFT, which in a few left the potential's cell as it was.", "In our tests the cohesive energies of 22 transition metals missed by 0.4 eV per atom on average, and a compound carries its elements' errors in proportion.", "The states at the Fermi level are averaged over about 0.1 eV.", "Our list of phases has no other structure of this formula, so none was compared."], "values": {"formation_energy_eV_per_atom": -0.919, "energy_above_hull_meV_per_atom": 51, "cohesive_energy_eV_per_atom": 5.38, "band_gap_eV": 0.0, "states_at_fermi_level_per_eV_per_atom": 0.49, "unenhanced_sommerfeld_coefficient_mJ_per_K2_per_mol_of_atoms": 1.15, "density_g_per_cm3": 12.36, "volume_Å3_per_atom": 16.94, "magnetic_order": "none", "formation_energy_with_spin_orbit_eV_per_atom": -0.911, "band_gap_with_spin_orbit_eV": 0.0, "states_at_fermi_level_with_spin_orbit_per_eV_per_atom": 0.5, "dimensions_of_bonding": 3, "is_polar": false, "nearest_neighbours_Å": {"Hf–Pd": 2.8, "Mg–Pd": 2.8, "Mg–Pt": 2.8}, "neighbours": {"Mg": "4 Pd at 2.80 Å, 4 Pt at 2.80 Å and 6 Hf at 3.24 Å", "Hf": "4 Pd at 2.80 Å, 4 Pt at 2.80 Å and 6 Mg at 3.24 Å", "Pd": "4 Hf at 2.80 Å, 4 Mg at 2.80 Å and 6 Pt at 3.24 Å", "Pt": "4 Mg at 2.80 Å, 4 Hf at 2.80 Å and 6 Pd at 3.24 Å"}, "lowest_mixture_of_other_formulas": [{"formula": "HfPt", "space_group": "Cmcm", "share_of_atoms": 0.5, "formation_energy_eV_per_atom": -1.221, "structure_is_from": "the Materials Project"}, {"formula": "MgPd", "space_group": "Pm-3m", "share_of_atoms": 0.5, "formation_energy_eV_per_atom": -0.717, "structure_is_from": "the Materials Project"}], "energy_above_that_mixture_meV_per_atom": 51}, "structure": {"cell": {"a": 6.471}, "sites": [["Mg", "4a", 0, 0, 0], ["Hf", "4b", 0.5, 0.5, 0.5], ["Pd", "4c", 0.25, 0.25, 0.25], ["Pt", "4d", 0.75, 0.75, 0.75]], "relaxed_in": "r²SCAN", "before_relaxation": {"source": "a calculated one from the Alexandria database", "space_group": "F-43m", "cell": {"a": 6.509}, "sites": [["Mg", "4a", 0, 0, 0], ["Hf", "4b", 0.5, 0.5, 0.5], ["Pd", "4c", 0.25, 0.25, 0.25], ["Pt", "4d", 0.75, 0.75, 0.75]]}}, "notes_on_the_results": {"notes": ["The formation energy is relative to hcp Mg, hcp Hf, fcc Pd (ferromagnetic in r²SCAN, unlike the real metal; the moments lower that metal by about 10 meV per Pd atom) and fcc Pt.", "No lower state came from starting with parallel or opposed spins."]}, "run_times": {"relaxation_and_ground_state": ["The learned potential PET-MAD, first guess at the structure, which DFT may not use (4 atoms): 11 s on 4 vCPUs (Intel Xeon).", "r²SCAN single point, 7 runs: from 6 s (4 atoms, 8×8×8 k-mesh, light settings) to 20 s (8 atoms, 256 k-points, spin-polarised, light settings) on 4 vCPUs (AMD EPYC), summing to 74 s.", "r²SCAN relaxation, 2 runs (4 atoms, 4 steps): 10 s (8×8×8 k-mesh) and 22 s (15×15×15 k-mesh) on 4 vCPUs (AMD EPYC).", "r²SCAN single point with band energies (4 atoms, 9×9×9 k-mesh, bands at 108 k-points): 11 s on 4 vCPUs (AMD EPYC).", "r²SCAN single point with density of states (4 atoms, 2,000 k-points): 13 s on 4 vCPUs (AMD EPYC).", "r²SCAN+SOC single point with density of states (4 atoms, 2,000 k-points): 14 s on 16 vCPUs (AMD EPYC).", "Together these used 13 vCPU-minutes."]}}